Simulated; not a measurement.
{"formula": "MgVSi2O6", "space_group": "C2/c", "property": "effective masses", "method": {"name": "r²SCAN+U without spin–orbit coupling or phonons, as the bare bands' conductivity masses, averaged over each edge's carriers at 300 K", "program": "The DFT code and BoltzTraP2 26.3.1"}, "notes": ["A carrier's mass is the harmonic mean over directions.", "The distance to the next band is the least at one k-point, among the states within 0.1 eV of the edge.", "The moments are held in their order, which a real crystal may have lost at 300 K. Another order, even of nearly the same energy, can halve or double a heavy mass.", "Values are capped at 50 mₑ. A heavier mass is only rough, and the interpolation's noise can make it far too light.", "These masses can depend strongly on the U, and with the same U two codes differed by a quarter in one of our tests. Real carriers in such a crystal may hop as small polarons, which are left out.", "Coordinates of k are in the reciprocal axes of the conventional cell.", "The remaining notes are on the crystal's structure and ground state.", "In our tests on oxides, the gap in r²SCAN with a U missed measured ones by 0.5 eV on average, and was about as often too wide as too narrow.", "r²SCAN+U can choose the wrong magnetic order, or give one to a crystal that really has none."], "caution": "Some of these results are doubtful; see the notes after them.", "values": {"electron_mass_mₑ": 0.47, "electron_masses_by_direction_mₑ": {"at 2° from the normal to the ab plane": 0.45, "along b": 0.47, "at 2° from a": 0.48}, "electron_density_of_states_mass_mₑ": 0.46, "effective_density_of_conduction_states_at_300_K_per_cm3": 7.8e+18, "conduction_bottom_at": "Γ", "distance_to_the_next_conduction_band_of_its_spin_eV": 1.6, "hole_mass_mₑ": "over 50", "hole_masses_by_direction_mₑ": {"at 6° from a": 37, "along b": "over 50", "at 6° from the normal to the ab plane": "over 50"}, "hole_density_of_states_mass_mₑ": 26, "effective_density_of_valence_states_at_300_K_per_cm3": 3.3e+21, "valence_top_at": "zone-boundary point k = (0, 0, 0.5)", "distance_to_the_next_valence_band_of_its_spin_eV": 0.01}, "structure": {"cell": {"a": 10.124, "b": 8.864, "c": 5.326, "beta": 111.87}, "sites": [["Mg", "4e", 0, 0.237, 0.25], ["V", "4e", 0, 0.5902, 0.25], ["Si", "8f", 0.2056, 0.0898, 0.697], ["O", "8f", 0.1184, 0.2431, 0.6509], ["O", "8f", 0.1226, 0.4018, 0.1743], ["O", "8f", 0.1524, 0.0297, 0.3779]], "relaxed_in": "r²SCAN+U (U = 1 eV on V)", "starting_structure": "a calculated one from the Alexandria database"}, "ground_state": {"method": "r²SCAN+U", "program": "dft", "energy_above_hull_meV_per_atom": 21, "magnetic_order": "antiferromagnetic"}, "notes_on_the_results": {"notes": ["Holes, whose edge lies at the zone-boundary point k = (0, 0, 0.5): 37.0 mₑ at 6° from a, 51 along b and 130 at 6° from the normal to the ab plane, with a harmonic mean of 55. Their density-of-states mass, with all bands and valleys, is 26.0 mₑ. At the edge's own wavevector, the next band of its spin lies 0.17 eV lower. Among the states within 0.1 eV of the edge, that vertical distance falls to about 0.01 eV."], "on_the_method": {"known_error": "We have no test on magnets or on bands as narrow as its holes', whose masses depend strongly on the functional and the U, and whose real carriers often hop as small polarons."}}, "run_times": {"this_property": ["r²SCAN+U single point with band energies, 5 runs (20 atoms, 175 k-points, spin-polarised): from 31 s (bands at 78 k-points) to 53 s (bands at 320 k-points) on 16 vCPUs (AMD EPYC), summing to 3.8 min.", "BoltzTraP2, band interpolation and Boltzmann transport (20 atoms, 8 bands, 253 irreducible k-points): 8 s on 4 vCPUs (Intel Xeon).", "Together these used 61 vCPU-minutes."]}}